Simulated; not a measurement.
{"formula": "Ti4CoBi2", "space_group": "I4/mcm", "property": "phonon spectrum", "method": {"name": "harmonic phonons by finite displacements in r²SCAN", "program": "The DFT code for the forces and phonopy 4.13 for the interpolation, with our own scripts for the force constants and sums", "known_error": "In our tests on crystals that r²SCAN makes magnetic metals, the highest optical frequency at Γ, without any longitudinal shift, was typically 4% from the measured one and at worst 19% (12 crystals), but it gave a stable ferromagnet (hcp Co) a large imaginary mode in two programs."}, "notes": ["The force constants are from frozen waves at 5 distinct wavevectors, on a superlattice that is at least 9 Å across. One 10.5 Å across wasn't run, since it might have passed our limits on one calculation's memory, time or number of runs.", "The k-mesh stands for a supercell 42 Å across, and not the 48 or more that we aim at in a metal, to keep within our limits on one calculation's memory and time.", "Its magnetic state has less symmetry than its space group, as has any distortion that comes with it, which can split modes, and where it makes two kinds of one named point, the softer is listed.", "The electrons are smeared by 0.15 eV, which weakens any anomaly that comes from the Fermi surface.", "On a superlattice under 10 Å across the displacements may be off by 5% or more, since it has few of the long waves on which they rest.", "The sums over the modes are given whether or not the crystal survives to each temperature, and leave out anharmonicity, thermal expansion, the electrons' part and the spins' part.", "The k-points can move a metal's low modes far: in our tests a denser mesh raised one by half in one metal, and made a large imaginary one real in another.", "The spectrum is that of this magnetic state, and weak moments that the real metal lacks could hide an instability.", "An instability that the Fermi surface causes between the calculated wavevectors could be missed, as could a weak one to a uniform strain.", "The Debye temperature is that of a Debye spectrum with the same mean frequency, and can lie far from the usual one, which rests on the sound waves.", "The dispersion's lines are in the reciprocal axes of the conventional cell, and run from Γ up to the wave that doubles the primitive cell. A point with * is interpolated, which is least sure for the lowest branches, and can make a real mode imaginary. On a superlattice under 10 Å across, a low mode with * can be off by half or more, as one was in our test of HfVGe. The moments make some equivalent directions unlike. Each line is only one of those, and its indices don't say which.", "Wavevectors q are in the reciprocal axes of the conventional cell. After ≡ comes the shortest equivalent one.", "The vibrations are calculated without spin–orbit coupling, which can shift them with such heavy atoms."], "caution": "Some of these results are doubtful; see the notes after them.", "structure": {"cell": {"a": 10.568, "c": 4.858}, "sites": [["Ti", "16k", 0.0809, 0.1926, 0], ["Co", "4a", 0, 0, 0.25], ["Bi", "8h", 0.1411, 0.6411, 0]], "relaxed_in": "r²SCAN", "starting_structure": "a calculated one from the Materials Project"}, "values": {"has_imaginary_modes": false, "highest_frequency_cm-1": 347, "optical_frequencies_at_gamma_cm-1": [71, 75, 76, 77, 77, 78, 82, 86, 90, 107, 110, 111, 126, 131, 132, 138, 142, 153, 166, 168, 179, 181, 185, 186, 186, 192, 192, 219, 228, 230, 234, 234, 235, 243, 248, 248, 262, 262, 346], "frequencies_at_zone_boundary_cm-1": {"q = (0, 0, 1) ≡ (1, 0, 0)": [41, 58, 60, 67, 70, 71, 77, 79, 80, 80, 84, 88, 109, 111, 113, 121, 136, 138, 139, 144, 164, 171, 173, 174, 174, 185, 186, 188, 193, 194, 225, 228, 231, 232, 234, 235, 235, 236, 236, 260, 266, 345], "q = (1/2, 1/2, 0)": [48, 50, 51, 55, 59, 73, 76, 79, 83, 86, 96, 96, 99, 100, 115, 124, 130, 136, 140, 143, 160, 162, 169, 173, 184, 186, 187, 188, 191, 195, 223, 231, 232, 233, 234, 236, 236, 238, 240, 263, 265, 345], "q = (1/2, 0, 1/2)": [59, 59, 65, 65, 75, 76, 82, 83, 92, 92, 95, 95, 120, 121, 128, 129, 153, 155, 157, 159, 165, 165, 168, 172, 177, 179, 183, 184, 185, 186, 189, 190, 242, 242, 243, 244, 245, 246, 251, 252, 256, 256]}, "dispersion_cm-1": {"(ζ, 0, 0)": {"ζ = 0": [0, 0, 0, 71, 75, 76, 77, 77, 78, 82, 86, 90, 107, 110, 111, 126, 131, 132, 138, 142, 153, 166, 168, 179, 181, 185, 186, 186, 192, 192, 219, 228, 230, 235, 235, 235, 243, 248, 248, 262, 262, 346], "ζ = 1/2*": [36, 36, 62, 65, 65, 71, 73, 76, 81, 85, 85, 98, 100, 111, 112, 120, 135, 137, 138, 142, 161, 166, 166, 176, 184, 185, 186, 189, 190, 193, 222, 229, 231, 234, 234, 235, 238, 240, 243, 262, 264, 346], "ζ = 1": [41, 58, 60, 67, 70, 71, 77, 79, 80, 80, 84, 88, 109, 111, 113, 121, 136, 138, 139, 144, 164, 171, 173, 174, 174, 185, 186, 188, 193, 194, 225, 228, 231, 232, 234, 235, 235, 236, 236, 260, 266, 345]}, "(ζ, ζ, 0)": {"ζ = 0": [0, 0, 0, 71, 75, 76, 77, 77, 78, 82, 86, 90, 107, 110, 111, 126, 131, 132, 138, 142, 153, 166, 168, 179, 181, 185, 186, 186, 192, 192, 219, 228, 230, 235, 235, 235, 243, 248, 248, 262, 262, 346], "ζ = 1/4*": [26, 29, 45, 66, 69, 70, 74, 77, 82, 86, 88, 92, 105, 109, 113, 124, 130, 136, 138, 142, 158, 163, 169, 174, 183, 186, 186, 189, 191, 193, 221, 230, 230, 234, 234, 235, 241, 243, 244, 263, 263, 345], "ζ = 1/2": [48, 50, 51, 55, 59, 73, 76, 79, 83, 86, 96, 96, 99, 100, 115, 124, 130, 136, 140, 143, 160, 162, 169, 173, 184, 186, 187, 188, 191, 195, 223, 231, 232, 233, 234, 236, 236, 238, 240, 263, 265, 345]}, "(0, 0, ζ)": {"ζ = 0": [0, 0, 0, 71, 75, 76, 77, 77, 78, 82, 86, 90, 107, 110, 111, 126, 131, 132, 138, 142, 153, 166, 168, 179, 181, 185, 186, 186, 192, 192, 219, 228, 230, 235, 235, 235, 243, 248, 248, 262, 262, 346], "ζ = 1/2*": [57, 62, 62, 64, 74, 74, 81, 86, 94, 94, 95, 98, 115, 119, 126, 131, 149, 153, 160, 162, 163, 164, 171, 173, 175, 181, 181, 183, 186, 186, 187, 194, 241, 243, 243, 244, 244, 246, 250, 252, 254, 258], "ζ = 1": [41, 58, 60, 67, 70, 71, 77, 79, 80, 80, 84, 88, 109, 111, 113, 121, 136, 138, 139, 144, 164, 171, 173, 174, 174, 185, 186, 188, 193, 194, 225, 228, 231, 232, 234, 235, 235, 236, 236, 260, 266, 345]}}, "density_of_states": {"bin_width_cm-1": 20, "percent_of_modes": [0, 1, 4, 12, 10, 6, 7, 6, 13, 13, 3, 6, 14, 2, 0, 0, 1, 1]}, "mean_frequency_cm-1": 158, "mean_frequency_by_element_cm-1": {"Ti": 192, "Co": 166, "Bi": 86}, "debye_temperature_of_the_mean_frequency_K": 303, "widest_gap_cm-1": 0, "zero_point_energy_meV_per_atom": 29.4, "vibrational_free_energy_meV_per_atom": {"50 K": 29, "100 K": 25, "200 K": 4, "298 K": -27, "600 K": -167, "1000 K": -411}, "vibrational_entropy_J_per_K_mol_atoms": {"50 K": 4.0, "100 K": 12.4, "200 K": 26.0, "298 K": 35.2, "600 K": 52.1, "1000 K": 64.7}, "isochoric_heat_capacity_J_per_K_mol_atoms": {"50 K": 7.9, "100 K": 16.4, "200 K": 22.1, "298 K": 23.6, "600 K": 24.6, "1000 K": 24.8}, "isochoric_specific_heat_at_298_K_J_per_g_K": 0.247, "mean_on_site_force_constant_N_per_m": {"Ti": 111, "Co": 116, "Bi": 106}, "rms_displacement_along_one_axis_at_298_K_Å": {"Ti": 0.082, "Co": 0.091, "Bi": 0.083}, "rms_displacement_along_one_axis_at_0_K_Å": {"Ti": 0.045, "Co": 0.046, "Bi": 0.033}, "rms_displacement_by_axis_at_298_K_Å": {"Ti": {"c": 0.084, "perpendicular to c": 0.081}, "Co": {"c": 0.071, "perpendicular to c": 0.1}, "Bi": {"c": 0.087, "perpendicular to c": 0.081}}}, "ground_state": {"method": "r²SCAN", "program": "dft", "energy_above_hull_meV_per_atom": 0, "magnetic_order": "antiferromagnetic", "kind_of_order_is_decided_in_this_method": false}, "notes_on_the_results": {"notes": ["Those differ slightly, which adds to the error of any difference between the runs, and can by itself fail a check.", "The zone's boundary is listed only where a wave doubles the cell. The softest mode there has 89% of its kinetic energy on Bi and 11% on Ti, and moves the atoms mostly perpendicular to c. Bi moves furthest.", "The spectrum has no gap wider than 6 cm⁻¹.", "The forces are those of its calculated antiferromagnetic order at 0 K.", "The remaining notes are on the crystal's structure and ground state.", "The magnetic order is undecided, since the lowest states are too close to rank with confidence. DFT often gives a metal weak moments that the real one lacks, so this one's may not be real.", "In its magnetic order, a distortion shifts atoms by up to 0.01 Å, which is averaged out in the structure that is given."]}, "run_times": {"this_property": ["r²SCAN single point, 36 runs (spin-polarised): from 3.1 min (28 atoms, 128 k-points) to 16 min (56 atoms, 64 k-points) on 16 vCPUs (AMD EPYC), summing to 4.1 h.", "r²SCAN single point, 21 runs (56 atoms, 64 k-points, spin-polarised): 56 to 86 min each on 16 vCPUs (AMD EPYC), summing to 26 h.", "phonopy, phonon spectrum and thermal properties from given force constants (14 atoms): 2 s on 4 vCPUs (Intel Xeon).", "phonopy, phonon density of states from given force constants (14 atoms): 2 s on 4 vCPUs (Intel Xeon).", "phonopy, phonon dispersion from given force constants (14 atoms): 1 s on 4 vCPUs (Intel Xeon).", "Together these used 480 vCPU-hours."]}}